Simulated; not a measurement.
{"formula": "NiSnOS", "space_group": "P-1", "property": "dielectric response", "method": {"name": "r²SCAN finite displacements for the vibrations and the Born charges, by forces and Berry phases, and HSE06 perturbation theory for the electronic permittivity, at 0 K, in its magnetic order", "program": "dft", "known_error": "In our tests of this method on magnetic insulators in which HSE06 gave a value, most of them with a U, the electronic permittivity was typically 5% from the measured one (12 crystals, whose mean errors reached 10%), and the static one typically 7% (15, many measured at room temperature, whose mean errors reached 21%)."}, "notes": ["Perturbation theory here doesn't take r²SCAN with spin, so the electronic permittivity is HSE06's, on the same structure.", "The indices and the reflectance, at normal incidence, hold well below the gap and above the vibrations, and the polarisability is by Clausius and Mossotti's relation. A single permittivity is a mean over directions, and the single index and the reflectance follow from the mean electronic permittivity. The principal indices are listed lowest first, and the birefringence is their spread.", "Tensors have x along a and y in the plane of a and b, and a Born tensor is that of the atom at its site's listed position, with a row for each direction of the field.", "The listed frequencies are harmonic, at Γ and transverse, with each degenerate set given once. Stability away from Γ wasn't calculated.", "The values leave out spin–orbit coupling.", "The remaining notes are on the crystal's structure and ground state.", "r²SCAN can choose the wrong magnetic order, or give one to a crystal that really has none."], "caution": "Some of these results are doubtful; see the notes after them.", "structure": {"cell": {"a": 4.622, "b": 4.905, "c": 6.322, "alpha": 69.49, "beta": 89.71, "gamma": 89.99}, "sites": [["Ni", "2i", 0.2492, 0.2668, 0.4615], ["Sn", "2i", 0.2876, 0.787, 0.9062], ["O", "2i", 0.2675, 0.3668, 0.1292], ["S", "2i", 0.2475, 0.7322, 0.5038]], "relaxed_in": "r²SCAN", "starting_structure": "a calculated one from the Open Quantum Materials Database"}, "values": {"static_permittivity": 25.7, "electronic_permittivity": 8.91, "ionic_permittivity": 16.8, "refractive_index": 2.99, "principal_refractive_indices": [2.857, 2.901, 3.187], "birefringence": 0.33, "reflectance_below_the_gap": 0.248, "electronic_polarisability_Å3_per_formula_unit": 11.6, "static_permittivity_tensor": [[36.7, 1.3, 3.9], [1.3, 19.5, -0.6], [3.9, -0.6, 21.0]], "electronic_permittivity_tensor": [[8.57, 0.38, 0.58], [0.38, 9.06, 0.78], [0.58, 0.78, 9.1]], "born_charges_e": [{"site": "Ni", "mean": 2.3, "tensor": [[2.03, -0.04, 0.11], [-0.13, 2.54, -0.4], [0.1, -0.4, 2.32]]}, {"site": "Sn", "mean": 2.98, "tensor": [[3.18, 0.08, 0.03], [-0.14, 2.86, 0.35], [0.09, -0.07, 2.91]]}, {"site": "O", "mean": -2.78, "tensor": [[-2.97, 0.17, 0.12], [0.21, -2.41, 0.72], [-0.14, 1.48, -2.94]]}, {"site": "S", "mean": -2.51, "tensor": [[-2.24, -0.22, -0.26], [0.06, -2.99, -0.67], [-0.05, -1.02, -2.29]]}], "infrared_active_frequencies_cm-1": [74, 81, 157, 176, 208, 229, 326, 380, 516], "permittivity_that_each_adds": [5.63, 2.13, 0.17, 1.91, 3.12, 2.32, 0.25, 0.42, 0.86], "other_optical_frequencies_cm-1": [64, 99, 99, 133, 156, 182, 190, 255, 317, 348, 390, 546], "highest_polar_longitudinal_frequency_cm-1": 596}, "ground_state": {"method": "r²SCAN", "program": "dft", "energy_above_hull_meV_per_atom": 248, "magnetic_order": "antiferromagnetic"}, "notes_on_the_results": {"notes": ["Those differ slightly, which adds to the error of any difference between the runs, and can by itself fail a check.", "Of the 16.8 that the ions add to the mean permittivity, 5.63 comes from the vibration at 74 cm⁻¹ (kinetic energy 46% Sn, 32% Ni and 16% S), 3.12 from that at 208 cm⁻¹ (56% S, 25% O and 16% Ni) and 2.32 from that at 229 cm⁻¹ (55% O, 27% S and 11% Ni). The polar vibrations' mean frequency, weighted by what each adds and taken over inverse squares, is 104 cm⁻¹.", "The lowest optical vibration's kinetic energy is 92% Sn, and the highest one's 95% O.", "Where the gap without exact exchange is narrow or closed, as it is here, HSE06's electronic permittivity can be far off.", "Whether it has a gap depends on its magnetic state, since it is a metal in at least one other that was tried.", "The structure's symmetry forbids piezoelectricity.", "For comparison, the crystal was relaxed again and calculated wholly in PBEsol, with a U of 6.2 eV on Ni. Its volume there is 1.5% smaller, and its space group is P2_1/m. Its gap on the k-mesh is then 0.41 eV. That gives a mean electronic permittivity of 12.59 and no firm static one, with the lowest vibration at 74i cm⁻¹. That relaxation, and any run in PBEsol with phonons or Berry phases, count in this record's times, but not in its values.", "The remaining notes are on the crystal's structure and ground state.", "The crystal's relaxation began in space group P4/nmm with 8 atoms in the primitive cell, and didn't keep that symmetry.", "Against the structure on which the magnetic orders were first compared, the lowest one's relaxation strains the crystal by up to 28.0% and shifts atoms by up to 0.33 Å.", "Without a U, the gap in r²SCAN of a compound with moments on an open d shell can be several times too narrow."]}, "run_times": {"this_property": ["r²SCAN finite-difference Γ-point phonons with their ground state (16 atoms, 96 k-points, spin-polarised): 7.7 min on 16 vCPUs (Intel Xeon).", "r²SCAN single point with Berry-phase polarisation, 25 runs (16 atoms, 6×6×6 k-mesh, spin-polarised): 50 s to 3.7 min each on 16 vCPUs, summing to 47 min.", "HSE06 single point (16 atoms, 36 k-points, spin-polarised): 43 s on 16 vCPUs (AMD EPYC).", "HSE06 DFPT permittivity and Born charges with their ground state (16 atoms, 36 k-points, further k-points of its own for the field's response, spin-polarised): 30 min on 32 vCPUs (Intel Xeon).", "PBEsol+U single point, 4 runs (16 atoms, spin-polarised): from 15 s (36 k-points) to 38 s (3×3×3 k-mesh, light settings) on 4 vCPUs (Intel Xeon), summing to 84 s.", "PBEsol+U single point, 2 runs (16 atoms, spin-polarised): 16 s (192 k-points) and 24 s (168 k-points) on 16 vCPUs.", "PBEsol+U relaxation, 2 runs (16 atoms, 80 k-points, spin-polarised): 26 s (2 steps) and 46 s (10 steps) on 16 vCPUs (Intel Xeon).", "PBEsol+U search for the lowest filling of the orbitals (16 atoms, 12 k-points, spin-polarised, light settings): 57 s on 4 vCPUs (Intel Xeon).", "PBEsol+U single point (16 atoms, 3×3×3 k-mesh, spin-polarised, light settings): 3.9 min on 4 vCPUs (Intel Xeon).", "PBEsol+U single point with band energies, 2 runs (16 atoms, 168 k-points, spin-polarised): 25 s (bands at 276 k-points) and 50 s (bands at 60 k-points) on 16 vCPUs.", "PBEsol+U DFPT Γ-point phonons, permittivity and Born charges with their ground state (16 atoms, 96 k-points, further k-points of its own for the field's response, spin-polarised): 10 min on 16 vCPUs (Intel Xeon).", "Together these used 35 vCPU-hours."]}}